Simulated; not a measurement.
{"formula": "ScInSn2", "space_group": "P4/mmm", "property": "Mössbauer parameters", "of": {"nucleus": "119Sn"}, "method": {"name": "r²SCAN", "program": "dft", "known_error": "In our tests its isomer shifts missed 27 measured ones by 0.12 mm/s on average, and its splittings were typically a quarter off, and too large for tin(II)."}, "notes": ["The parameters are for atoms at rest. Velocities are for the γ ray of 23.87 keV. The splitting has the sign of eQVzz, for the excited level's tabulated quadrupole moment Q of −132 mb (Stone, IAEA, INDC(NDS)-0833, 2021).", "The isomer shift is against CaSnO₃ or SnO₂, from the density at the nucleus by a straight line that is fitted to the measured shifts of 27 sites. How well it ranks similar crystals hasn't been tested.", "Spin–orbit coupling is left out, which can move the gradients at and beside In and Sn. In our tests it moved some heavy elements' by next to nothing, and Bi's in Bi₂Se₃ by over half.", "The remaining notes are on the crystal's structure and ground state.", "r²SCAN puts grey tin, the reference for Sn, about 0.1 eV per atom too far below white tin, the metal (against the real difference in Mehl et al., arXiv:2010.07168). So a metal's formation energy can be about 0.1 eV too high for each Sn atom, as our fit to measured intermetallics also finds, with a wide scatter. That changes its energy above the hull only where elemental Sn is a competing phase."], "values": {"sites": {"Sn": {"isomer_shift_mm_per_s": 2.28, "quadrupole_splitting_mm_per_s": -0.96, "Vzz_1e21_V_per_m2": 11.5, "asymmetry": 0, "Vzz_axis": "along c (towards a neighbouring Sn)"}}}, "structure": {"cell": {"a": 3.996, "c": 6.15}, "sites": [["Sc", "1a", 0, 0, 0], ["In", "1b", 0, 0, 0.5], ["Sn", "2h", 0.5, 0.5, 0.2364]], "relaxed_in": "r²SCAN", "starting_structure": "a calculated one from the Alexandria database"}, "ground_state": {"method": "r²SCAN", "program": "dft", "energy_above_hull_meV_per_atom": 110, "magnetic_order": "none"}, "notes_on_the_results": {"notes": ["By Löwdin's projections, Sn's valence shell holds 1.46 s and 2.75 p electrons, of which the p orbital along the axis of Vzz holds 0.80 electrons, and the two across it 0.98 each on average. These counts move charge from anions to cations, so they compare only between sites with like neighbours, and to about 0.03 electron. In our tests an imbalance of under 0.2 electron followed the gradient poorly. In a few test crystals an s electron was worth about +3.6 mm/s of shift, and a p electron −0.4."]}, "run_times": {"this_property": ["r²SCAN single point with electric field gradients (4 atoms, 10,192 k-points): 23 s on 16 vCPUs (Intel Xeon).", "r²SCAN single point with electric field gradients (4 atoms, 4,046 k-points): 22 s on 4 vCPUs (Intel Xeon).", "r²SCAN single point (4 atoms, 2,268 k-points): 26 s on 4 vCPUs (Intel Xeon).", "Together these used 9.3 vCPU-minutes."]}}